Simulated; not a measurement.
{"formula": "NaZnSiO3(OH)", "space_group": "P2_12_12_1", "property": "orbital make-up of the electronic states", "method": {"name": "r²SCAN, with Löwdin's projections of the states", "program": "our DFT code", "known_error": "In our tests on 61 crystals, our DFT code and VASP agreed within 0.05 eV on a centre and 1 point on a share nine times in ten, but another choice of orbitals often changes a share by 10 to 60% of itself, and typically moves a centre by 0.1 eV, or by 0.3 for an early metal's d and 0.7 for a metal's p."}, "notes": ["Our DFT code projects the states on free atoms' orbitals, made orthogonal by Löwdin's method, and our own script averages over energy, so counts and shares are approximate.", "A shell's centre is the mean energy of the middle 80% of its filled states, over all its element's atoms, and its marks are the means around their 10% and 90% points. Its count includes its share of the bonds, so a formally empty shell has one too.", "What a shell has below the lowest energy that is counted, as in the 2s bands of N, O and F, is left out, so its count can be short.", "In our tests against measurement (in arXiv:1505.05245 and arXiv:2007.11150), r²SCAN put the d states of Zn and Cd 1.6 to 3.2 eV too high.", "Energies are from the valence-band top, and states are counted down to −12 eV, or −17 for Zn 3d. A shell may have gaps between its marks, so its centre is a mean and needn't be a level. Weight in a distant band can pull a mark far out, and the centre too.", "The shares of the highest filled and the lowest empty state are means over any states that are degenerate with them. Those within 0.3 eV can differ, since a flatter band nearby can outweigh that state.", "The remaining notes are on the crystal's structure and ground state.", "The gap in r²SCAN is typically 20 to 30% too narrow, by our tests."], "caution": "Some of these results are doubtful; see the notes after them.", "structure": {"cell": {"a": 5.143, "b": 7.648, "c": 9.359}, "sites": [["Na", "4a", 0.0263, 0.2085, 0.3342], ["Zn", "4a", 0.0224, 0.1102, 0.9897], ["H", "4a", 0.0252, 0.2815, 0.6232], ["Si", "4a", 0.0111, 0.4853, 0.8386], ["O", "4a", 0.0815, 0.9625, 0.8263], ["O", "4a", 0.107, 0.1683, 0.5912], ["O", "4a", 0.1321, 0.832, 0.5691], ["O", "4a", 0.1752, 0.5187, 0.3501]], "relaxed_in": "r²SCAN", "starting_structure": "a calculated one from the Materials Project"}, "values": {"filled_shells": {"Zn 3d": {"electrons_per_atom": 9.9, "centre_eV": -3.78, "lower_mark_eV": -5.1, "upper_mark_eV": -1.4}, "H 1s": {"electrons_per_atom": 0.4, "centre_eV": -6.83, "lower_mark_eV": -7.7, "upper_mark_eV": -4.1}, "Si 3p": {"electrons_per_atom": 0.9, "centre_eV": -4.07, "lower_mark_eV": -6.5, "upper_mark_eV": -1.7}, "O 2p": {"electrons_per_atom": 5.2, "centre_eV": -2.66, "lower_mark_eV": -6.0, "upper_mark_eV": -0.5}}, "shares_within_0.3_eV_of_the_valence_band_top_percent": {"O 2p": 84, "Zn 3d": 14, "the rest": 2}, "shares_within_0.3_eV_of_the_conduction_band_bottom_percent": {"O 2p": 4, "H 1s": 1, "the rest": 94}, "shares_of_the_highest_filled_state_percent": {"O 2p": 84, "Zn 3d": 14, "the rest": 1}, "shares_of_the_lowest_empty_state_percent": {"O 2p": 2, "H 1s": 1, "the rest": 96}}, "ground_state": {"method": "r²SCAN", "program": "our DFT code", "energy_above_hull_meV_per_atom": 0, "magnetic_order": "none"}, "notes_on_the_results": {"notes": ["The rest of the states lies in shells that aren't named, such as most elements' outer s, or in no orbital, as between the atoms. At the conduction-band bottom it is so large that the named shells are a poor description. Most metals' empty p shells aren't projected on, so their neighbours' counts and shares take in part of that weight."]}, "run_times": {"this_property": ["Our DFT code, r²SCAN single point with density of states (32 atoms, 60 k-points, 528-point k-mesh for the density of states): 92 s on 16 vCPUs (AMD EPYC)."]}}